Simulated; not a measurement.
{"formula": "CH3Br", "space_group": "Cmc2_1", "property": "Bader charges", "method": {"name": "r²SCAN+rVV10, with Bader's analysis of the density", "program": "our DFT code", "known_error": "In our tests on over 100 crystals, our DFT code's and VASP's mean charges of an element differed by 0.01 e in the median, and by about 0.3 e at most, in perchlorates, where our DFT code's match a calculation with all the electrons."}, "notes": ["A Bader charge is not an oxidation state: in a salt it's usually smaller, and in an alloy it also counts how the atoms share the space.", "Our own script averages the atoms' charges, and gives any maximum of the density on a bond between two like atoms of a non-metal or metalloid to those atoms.", "The remaining notes are on the crystal's structure and ground state.", "In a crystal of molecules, the gap in r²SCAN+rVV10 was typically 35 to 45% narrower than by G₀W₀ in our tests."], "structure": {"cell": {"a": 6.455, "b": 5.179, "c": 7.584}, "sites": [["C", "4a", 0, 0.1141, 0], ["H", "4a", 0, 0.0712, 0.4333], ["H", "8b", 0.1397, 0.1416, 0.0775], ["Br", "4a", 0, 0.3806, 0.817]], "relaxed_in": "r²SCAN+rVV10", "starting_structure": "a calculated one from the Materials Project"}, "values": {"mean_charges_e": {"C": -0.08, "H": 0.09, "Br": -0.18}, "mean_basin_volumes_Å3": {"C": 10.6, "H": 6.1, "Br": 34.4}}, "ground_state": {"method": "r²SCAN+rVV10", "program": "our DFT code", "energy_above_hull_meV_per_atom": 44, "magnetic_order": "none"}, "run_times": {"this_property": ["Our DFT code, r²SCAN+rVV10 single point with Bader charges (10 atoms, 294 k-points): 14 s on 4 vCPUs (AMD EPYC)."]}}